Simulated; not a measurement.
{"formula": "ScMnZn17", "space_group": "R3m", "property": "orbital make-up of the electronic states", "method": {"name": "r²SCAN, with Löwdin's projections of the states", "program": "our DFT code", "known_error": "In our tests on 61 crystals, our DFT code and VASP agreed within 0.05 eV on a centre and 1 point on a share nine times in ten, but another choice of orbitals often changes a share by 10 to 60% of itself, and typically moves a centre by 0.1 eV, or by 0.3 for an early metal's d and 0.7 for a metal's p."}, "notes": ["Our DFT code projects the states on free atoms' orbitals, made orthogonal by Löwdin's method, and our own script averages over energy, so counts and shares are approximate.", "A shell's centre is the mean energy of the middle 80% of its filled states, over all its element's atoms, and its marks are the means around their 10% and 90% points. Its count includes its share of the bonds, so a formally empty shell has one too.", "In our tests against measurement (in arXiv:1505.05245 and arXiv:2007.11150), r²SCAN put the d states of Zn and Cd 1.6 to 3.2 eV too high.", "Energies are from the Fermi level, and states are counted down to −12 eV, or −17 for Sc 3d and Zn 3d. A shell may have gaps between its marks, so its centre is a mean and needn't be a level. Weight in a distant band can pull a mark far out, and the centre too.", "Densities of states are of both spins, and are converged to about 5%, except beside narrow peaks and in dips. Those at the Fermi level are averaged over about 0.1 eV, so beside a steep edge they take in its tail.", "The d shell of Sc is wide enough to take in part of the neighbours' states, so its weight in the filled states and at the Fermi level can be too high.", "The remaining notes are on the crystal's structure and ground state.", "r²SCAN can give a metal moments that are too large, or that the real one lacks, and can choose the wrong order."], "caution": "Some of these results are doubtful; see the notes after them.", "values": {"filled_shells": {"Sc 3d": {"electrons_per_atom": 2.4, "centre_eV": -1.55, "lower_mark_eV": -5.7, "upper_mark_eV": -0.2}, "Mn 3d": {"electrons_per_atom": 5.6, "centre_eV": -3.59, "lower_mark_eV": -4.4, "upper_mark_eV": -1.7}, "Zn 3d": {"electrons_per_atom": 10.0, "centre_eV": -7.93, "lower_mark_eV": -8.7, "upper_mark_eV": -7.3}}, "states_at_the_fermi_level_per_eV_per_atom": 0.26, "mean_states_per_eV_per_atom_in_ranges_from_the_fermi_level": {"−1.5 to 0 eV": 0.3, "−0.3 to 0 eV": 0.29, "0 to 0.3 eV": 0.22, "0 to 1.5 eV": 0.29}, "shares_at_the_fermi_level_percent": {"Sc 3d": 19, "Mn 3d": 10, "Zn 3d": 2, "the rest": 69}, "states_at_the_fermi_level_per_eV_per_atom_of_its_element": {"Sc 3d": 0.92, "Mn 3d": 0.5, "Zn 3d": 0.006}}, "structure": {"cell": {"a": 8.698, "c": 12.946}, "sites": [["Sc", "3a", 0, 0, -0.0008], ["Mn", "3a", 0, 0, 0.2867], ["Zn", "3a", 0, 0, 0.5612], ["Zn", "3a", 0, 0, 0.7636], ["Zn", "9b", 0.1622, 0.8378, 0.1503], ["Zn", "9b", 0.1695, 0.8305, 0.5006], ["Zn", "9b", 0.171, 0.829, 0.8409], ["Zn", "18c", 0.0271, 0.3548, 0.3305]], "relaxed_in": "r²SCAN", "starting_structure": "a calculated one from the Alexandria database"}, "ground_state": {"method": "r²SCAN", "program": "our DFT code", "energy_above_hull_meV_per_atom": 42, "magnetic_order": "ferromagnetic"}, "notes_on_the_results": {"notes": ["Within 1.5 eV of the Fermi level the density of states, per eV and atom and averaged over about 0.1 eV, is highest (0.51) at the upper end of that range. Within 1.5 eV of the Fermi level it is lowest (0.20) at +0.60 eV.", "The rest of the states lies in shells that aren't named, such as most elements' outer s, or in no orbital, as between the atoms. At the Fermi level it is so large that the named shells are a poor description. Most metals' empty p shells aren't projected on, so their neighbours' counts and shares take in part of that weight."]}, "run_times": {"this_property": ["Our DFT code, r²SCAN single point with density of states (19 atoms, 6×6×6 k-mesh, 10×10×10 k-mesh for the density of states, spin-polarised): 4.6 min on 16 vCPUs (Intel Xeon)."]}}